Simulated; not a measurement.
{"formula": "C12H12BN8O4PbRe", "space_group": "P-1", "property": "refractive index and optical absorption", "method": {"name": "r²SCAN+rVV10 by independent particles, moved to HSE06's gap, without excitons, local fields, phonons or spin–orbit coupling", "program": "dft", "known_error": "In our tests on 54 crystals with direct gaps over 1.2 eV, it missed the refractive index measured below the gap by 3% on average, while Abbe numbers were about a quarter too high, and absorption near the edge was often only half the measured."}, "notes": ["Local fields would lower the index and the absorption most for light polarised perpendicular to its layers. In our tests on four layered semiconductors, that index less the one within the layers was 0.2 to 0.6 too high, so a large birefringence may be half the real one, and a small one many times too small or of the wrong sign. If p, d or f levels of Pb and Re form a band edge, spin–orbit coupling mixes them, which can brighten a weak or forbidden transition, though not one that parity forbids, and can shrink the spread between polarisations.", "The onsets share the error of HSE06's gap. In our tests on 35 oxides of early transition metals to which it gave over 4 eV, HSE06's gap was always wider than the measured one, mostly an edge of absorption, by 1.0 eV on average.", "Coordinates of k are in the reciprocal axes of the conventional cell.", "The remaining notes are on the crystal's structure and ground state.", "The gap in r²SCAN+rVV10 is typically 20 to 30% too narrow, by our tests."], "values": {"refractive_index_at_long_wavelengths": 1.82, "electronic_permittivity": 3.31, "refractive_index_at_589_nm": 1.86, "refractive_index_at_589_nm_by_polarisation": {"at 51° from a": 1.82, "at 47° from b": 1.85, "at 43° from a": 1.91}, "birefringence_at_long_wavelengths": 0.083, "birefringence_at_589_nm": 0.088, "abbe_number": 29, "onset_of_direct_absorption_at_1_per_μm_eV": 4.49, "onset_above_band_gap_eV": 0.21, "onset_of_direct_absorption_at_10_per_μm_eV": 5.2, "direct_absorption_at_589_nm_per_μm": 0, "efficiency_of_an_ideal_solar_cell_0.5_μm_thick_by_direct_absorption_percent": 0.0}, "structure": {"cell": {"a": 8.488, "b": 10.141, "c": 10.98, "alpha": 74.12, "beta": 78.43, "gamma": 70.21}, "sites": [["Pb", "2i", 0.092, 0.3564, 0.1509], ["Re", "2i", 0.4605, 0.4413, 0.8539], ["B", "2i", 0.2769, 0.0815, 0.6928], ["C", "2i", 0.0047, 0.7759, 0.1969], ["C", "2i", 0.0562, 0.7285, 0.0862], ["C", "2i", 0.1133, 0.8951, 0.7698], ["C", "2i", 0.1617, 0.1978, 0.4736], ["C", "2i", 0.2066, 0.7675, 0.6274], ["C", "2i", 0.2103, 0.1593, 0.9105], ["C", "2i", 0.2111, 0.4013, 0.4239], ["C", "2i", 0.2778, 0.3273, 0.5351], ["C", "2i", 0.2877, 0.8699, 0.5963], ["C", "2i", 0.2984, 0.9909, 0.2203], ["C", "2i", 0.4371, 0.8964, 0.2734], ["C", "2i", 0.4577, 0.1145, 0.2278], ["O", "2i", 0.2463, 0.4986, 0.9088], ["O", "2i", 0.4317, 0.4457, 0.1335], ["O", "2i", 0.4805, 0.4385, 0.6949], ["O", "2i", 0.4484, 0.7314, 0.0657], ["N", "2i", 0.0802, 0.2308, 0.9803], ["N", "2i", 0.0964, 0.7852, 0.7364], ["N", "2i", 0.1377, 0.3196, 0.3863], ["N", "2i", 0.1656, 0.152, 0.8015], ["N", "2i", 0.2254, 0.9523, 0.6866], ["N", "2i", 0.2476, 0.1955, 0.5664], ["N", "2i", 0.312, 0.1275, 0.1926], ["N", "2i", 0.4612, 0.0244, 0.7215], ["H", "2i", 0.0494, 0.9334, 0.8542], ["H", "2i", 0.0726, 0.7651, 0.2741], ["H", "2i", 0.1201, 0.1091, 0.4717], ["H", "2i", 0.1802, 0.6696, 0.0495], ["H", "2i", 0.1942, 0.9682, 0.1978], ["H", "2i", 0.2132, 0.5065, 0.3687], ["H", "2i", 0.2212, 0.6828, 0.5806], ["H", "2i", 0.3374, 0.1135, 0.9356], ["H", "2i", 0.3405, 0.3591, 0.5933], ["H", "2i", 0.383, 0.8909, 0.5192], ["H", "2i", 0.4713, 0.7812, 0.3047], ["H", "2i", 0.5055, 0.2035, 0.2169]], "relaxed_in": "r²SCAN+rVV10", "starting_structure": "a measured one from the Crystallography Open Database"}, "ground_state": {"method": "r²SCAN+rVV10", "program": "dft", "energy_above_hull_meV_per_atom": 177, "magnetic_order": "none"}, "notes_on_the_results": {"notes": ["Every transition is moved up by 0.75 eV, which makes the least direct gap 4.28 eV, as in HSE06. That is also its band gap.", "The transition across r²SCAN+rVV10's least direct gap, at the zone-boundary point k = (0.5, 0, 0), is weak: its Kane energy 2|p|²/m is 0.04 eV, as a mean over polarisations. The first transition at that point whose mean Kane energy is 1 eV or more lies 1.62 eV higher.", "Some polarisation reaches 1 per μm at 4.35 eV, and at 4.73 eV all of them do, a spread of 0.38 eV. The first polarisation lies at 46° from c and the last at 25° from c, 65° apart.", "Up to 11 eV, the mean ε₂, smoothed by 0.1 eV, has peaks of 5.2 at 6.0 eV, 3.7 at 7.5 eV and 2.0 at 10.0 eV."]}, "run_times": {"this_property": ["HSE06 single point with band energies (78 atoms, 8 k-points, bands at 4 k-points): 34 s on 32 vCPUs (AMD EPYC).", "r²SCAN+rVV10 single point with independent-particle optics (78 atoms, 24 k-points, 364 bands, k·p interpolation between the k-points): 53 s on 16 vCPUs (AMD EPYC).", "r²SCAN+rVV10 single point with independent-particle optics (78 atoms, 24 k-points, 1 k-point for the optics, 131 empty bands): 65 s on 16 vCPUs (AMD EPYC).", "Together these used 50 vCPU-minutes."]}}